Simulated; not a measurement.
{"formula": "TiNi7Sb2As2", "space_group": "I4/mmm", "property": "Bader charges", "method": {"name": "r²SCAN, with Bader's analysis of the density", "program": "our DFT code", "known_error": "In our tests on over 100 crystals, our DFT code's and VASP's mean charges of an element differed by 0.01 e in the median, and by about 0.3 e at most, in perchlorates, where our DFT code's match a calculation with all the electrons."}, "notes": ["Sites are numbered by element in the order of the structure's list, and are given only where an element's atoms differ by 0.05 e or more.", "A Bader charge is not an oxidation state: in a salt it's usually smaller, and in an alloy it also counts how the atoms share the space.", "Our own script averages the atoms' charges, and gives any maximum of the density on a bond between two like atoms of a non-metal or metalloid to those atoms.", "Electrons between the atoms, as in an electride, count as an atom's unless the density has a maximum there.", "The values leave out spin–orbit coupling."], "structure": {"cell": {"a": 3.598, "c": 28.31}, "sites": [["Ti", "2a", 0, 0, 0], ["Ni", "2b", 0, 0, 0.5], ["Ni", "4e", 0, 0, 0.3038], ["Ni", "8g", 0, 0.5, 0.0629], ["Sb", "4e", 0, 0, 0.2123], ["As", "4e", 0, 0, 0.3851]], "relaxed_in": "r²SCAN", "starting_structure": "a calculated one from the Alexandria database"}, "values": {"mean_charges_e": {"Ti": 1.47, "Ni": -0.24, "Sb": 0.26, "As": -0.16}, "charges_of_unlike_sites_e": {"Ni1": -0.48, "Ni2": -0.19, "Ni3": -0.21}, "mean_basin_volumes_Å3": {"Ti": 8.9, "Ni": 12.7, "Sb": 22.2, "As": 20.5}}, "ground_state": {"method": "r²SCAN", "program": "our DFT code", "energy_above_hull_meV_per_atom": 78, "magnetic_order": "none"}, "run_times": {"this_property": ["Our DFT code, r²SCAN single point with Bader charges (12 atoms, 484 k-points): 44 s on 4 vCPUs (Intel Xeon)."]}}